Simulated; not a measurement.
{"formula": "TmCuSb2", "space_group": "P4/nmm", "property": "plasma frequency and Fermi velocity", "method": {"name": "r²SCAN", "program": "Our DFT code and BoltzTraP2 26.3.1", "known_error": "In our tests on 28 metals, its plasma frequencies missed the measured ones by 13% in the median and were mostly too high, most of all in the magnets Fe and FeSn, at 1.7 and 2.6 times the measured."}, "notes": ["BoltzTraP2 interpolated the bands from 720 irreducible k-points. The sums over the Fermi surface are at 300 K, without spin–orbit coupling. The plasma frequency is Drude's, unscreened. All electrons are taken to have one mean free path λ, which isn't calculated. Correlations that make electrons heavier are left out.", "The remaining notes are on the crystal's structure and ground state.", "Tm is calculated as trivalent, with its 4f electrons held in the core, so their moment and levels are left out. Its PAW file is pslibrary's, regenerated with an added f projector that was set by agreement with VASP.", "The ground state's values with spin–orbit coupling are our DFT code's without it, plus the changes that VASP finds in r²SCAN, since our DFT code can't add it with our PAW files that hold 4f electrons in the core."], "structure": {"origin_choice": 2, "cell": {"a": 4.23, "c": 9.919}, "sites": [["Tm", "2c", 0.25, 0.25, 0.252], ["Cu", "2a", 0.75, 0.25, 0], ["Sb", "2b", 0.75, 0.25, 0.5], ["Sb", "2c", 0.25, 0.25, 0.8384]], "relaxed_in": "r²SCAN", "starting_structure": "a calculated one from the Materials Project"}, "values": {"plasma_frequency_eV": 5.12, "rms_fermi_velocity_1e5_m_per_s": 8.78, "resistivity_times_mean_free_path_1e-16_ohm_m2": 19.0, "lowest_plasma_frequency_eV": 2.47, "highest_plasma_frequency_eV": 6.02, "resistivity_times_mean_free_path_along_best_axis_1e-16_ohm_m2": 14.4, "resistivity_times_mean_free_path_along_worst_axis_1e-16_ohm_m2": 52.0}, "ground_state": {"method": "r²SCAN", "program": "our DFT code", "energy_above_hull_meV_per_atom": 16, "magnetic_order_without_4f_moments": "none"}, "notes_on_the_results": {"notes": ["The plasma frequency is 6.02 eV in the ab plane and 2.47 along c, with a root mean square of 5.12. On their own k-mesh, these sums have 0.29 states per eV and atom at the Fermi level.", "The resistivity times λ is 14.4 × 10⁻¹⁶ Ω m² in the ab plane and 52.0 along c, with a harmonic mean of 19.0."]}, "run_times": {"this_property": ["Our DFT code, r²SCAN single point with band energies, 2 runs (8 atoms, 256 k-points): 16 s (bands at 50 k-points) and 25 s (bands at 126 k-points) on 4 vCPUs (AMD EPYC).", "Our DFT code, r²SCAN single point with band energies, 5 runs (8 atoms, 256 k-points): from 15 s (bands at 320 k-points) to 19 s (bands at 720 k-points) on 16 vCPUs (AMD EPYC), summing to 83 s.", "BoltzTraP2, band interpolation and Boltzmann transport, 4 runs (8 atoms, 5 bands): from 7 s (50 irreducible k-points) to 10 s (720 irreducible k-points) on 4 vCPUs (AMD EPYC), summing to 32 s.", "Together these used 27 vCPU-minutes."]}}